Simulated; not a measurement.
{"formula": "CaGa2S4", "space_group": "Fddd", "property": "point defect", "of": {"defect": "Ga on Ca's site", "site": ["Ca", "8a", 0.125, 0.125, 0.125]}, "method": {"name": "HSE06 supercell at one k-point, with the atoms held where r²SCAN left them after a search in PBEsol, and corrected for its size", "program": "VASP 6.6.1, with our DFT code for the band gap and the permittivities, and pydefect 0.10.1 for the correction"}, "notes": ["Only the nearest neighbours are listed, so longer bonds may be left out.", "The remaining notes are on the crystal's structure and ground state.", "The gap in r²SCAN is typically 20 to 30% too narrow, by our tests."], "caution": "Some of these results are doubtful; see the notes after them.", "structure": {"origin_choice": 2, "cell": {"a": 12.15, "b": 20.129, "c": 20.23}, "sites": [["Ca", "8a", 0.125, 0.125, 0.125], ["Ca", "8b", 0.125, 0.125, 0.625], ["Ca", "16g", 0.125, 0.125, 0.3728], ["Ga", "32h", 0.0861, 0.3043, 0.2498], ["Ga", "32h", 0.1243, 0.2617, 0.7507], ["S", "32h", 0.0008, 0.3439, 0.4986], ["S", "32h", 0.0015, 0.2502, 0.6653], ["S", "32h", 0.0014, 0.0002, 0.9147], ["S", "32h", 0.0158, 0.0814, 0.7512]], "relaxed_in": "r²SCAN", "starting_structure": "a calculated one from the Materials Project"}, "values": {"host_band_gap_eV": 3.95, "stable_charges": [1, 0, -1], "transition_levels": [{"charges": "+1/0", "above_valence_band_eV": 1.45, "below_conduction_band_eV": 2.5}, {"charges": "0/-1", "above_valence_band_eV": 1.46, "below_conduction_band_eV": 2.49}]}, "ground_state": {"method": "r²SCAN", "program": "our DFT code", "energy_above_hull_meV_per_atom": 0, "magnetic_order": "none"}, "notes_on_the_results": {"notes": ["Charges from +1 to −1 were calculated, in a supercell of 56 atoms whose images lie 11.8 Å apart. There, at one mean-value k-point, away from Γ, VASP relaxed 14 defect structures with PBEsol, and then, with r²SCAN, the best at each charge that the defect held. A relaxation stops, often at its first step in the second functional, once it is predicted to gain under 4 meV more in the first or 8 meV in the second, and that gain is counted. One that runs out of steps may have up to 50 meV left. The size correction (after Kumagai and Oba) uses a static permittivity of 8.9 to 11.3 by axis. Of three sites it is on the one that is lowest at a charge of +1, by 0.30 and 0.32 eV in PBEsol. Its other charges were started only there, and on another site its levels may differ.", "VASP then ran HSE06 on three of the defect's structures and on the perfect cell, with the atoms held. Those are the states that were stable in r²SCAN or might become so, and the hybrid hasn't tested any other charge. The valence-band top is the perfect cell's highest level, moved by r²SCAN's step from its k-point to the true top, and the gap of 4.0 eV is HSE06's by our DFT code.", "As the Fermi level rises through the gap, the defect's charge goes from +1 to 0, then −1. (+1/0) lies 1.45 eV above the valence-band top and 2.50 eV below the conduction-band bottom. (0/−1) lies 1.46 eV above the valence-band top and 2.49 eV below the conduction-band bottom.", "Counting from the valence-band top, the study from r²SCAN's energies, in the same gap, has (+1/0) at 1.37 eV; (0/−1) at 1.56 eV.", "At a charge of +1, it has 4 S at 2.29 to 2.51 Å, where Ca had 8 S at 3.00 to 3.06 Å (of which 4 S are now 3.47 to 4.18 Å away), and lies 1.2 Å off the site. At a charge of 0, with one unpaired electron and 55% of the atoms' spin on one Ga, it has 4 S at 2.46 to 2.83 Å, where Ca had 8 S at 3.00 to 3.06 Å (of which 4 S are now 3.28 to 3.84 Å away), and lies 0.8 Å off the site. At a charge of −1, it has 8 S at 3.07 to 3.12 Å, where Ca had 8 S at 3.00 to 3.06 Å.", "The charge 0 is stable by only 0.01 eV, which is within this method's error, so it may not be stable at all. HSE06 often makes so wide a gap too narrow, by a few tenths of an eV or, in the widest, by over 2 eV, so levels may lie further from one edge or both than is given, and one just inside the true gap may be missed."], "on_the_method": {"known_error": "This sort of defect wasn't checked systematically, but donors' levels deeper than 0.1 eV were 0.3 eV from measured ones on average, and anion vacancies' 0.5 eV."}}, "run_times": {"this_property": ["Our DFT code, r²SCAN single point (56 atoms, 2×2×2 k-mesh): 32 s on 4 vCPUs (AMD EPYC).", "Our DFT code, HSE06 single point with band energies (56 atoms, 4 k-points, bands at 4 k-points): 9.2 min on 32 vCPUs (AMD EPYC).", "Our DFT code, r²SCAN single point with band energies (56 atoms, 3×3×3 k-mesh, bands at 4 k-points): 23 s on 16 vCPUs (AMD EPYC).", "Our DFT code, r²SCAN DFPT Γ-point phonons, permittivity and Born charges with their ground state (56 atoms, 2×2×2 k-mesh, further k-points of its own for the field's response): 4.0 min on 16 vCPUs (AMD EPYC).", "pydefect, finite-size charge corrections, 15 runs: 2 to 3 s each on 4 vCPUs, summing to 33 s.", "Its runs, timed or not, include those on the perfect crystal, and the semilocal search for the defect's structures."]}}